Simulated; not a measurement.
{"formula": "La2TeF4", "space_group": "R-3m", "property": "band gap", "method": {"name": "HSE06, without phonons or spin–orbit coupling, but for the values that name the coupling", "program": "dft", "known_error": "In our tests on 150 semiconductors to which it gave 1 to 4 eV, HSE06 missed the measured gap by 0.3 eV on average, and was up to about 1 eV too narrow in ionic ones."}, "notes": ["The change that spin–orbit coupling makes to the gap is from HSE06 made self-consistent with it.", "In our tests on 16 gaps under 4 eV, HSE06 with the coupling was 0.2 eV narrower than measured on average, and it can be 1 eV narrower in an ionic crystal.", "Coordinates of k are in the reciprocal axes of the conventional cell."], "structure": {"cell": {"a": 4.229, "c": 24.536}, "sites": [["La", "6c", 0, 0, 0.2384], ["Te", "3a", 0, 0, 0], ["F", "6c", 0, 0, 0.1396], ["F", "6c", 0, 0, 0.4356]], "relaxed_in": "r²SCAN", "starting_structure": "a calculated one from the Alexandria database"}, "values": {"band_gap_eV": 3.22, "gap_type": "direct", "valence_top_at": "zone-boundary point k = (0, 0, 1.5)", "conduction_bottom_at": "zone-boundary point k = (0, 0, 1.5)", "least_direct_gap_eV": 3.22, "band_gap_with_spin_orbit_eV": 2.94, "least_direct_gap_with_spin_orbit_eV": 2.94}, "ground_state": {"method": "r²SCAN", "program": "dft", "energy_above_hull_meV_per_atom": 0, "band_gap_eV": 2.4, "band_gap_with_spin_orbit_eV": 2.16, "magnetic_order": "none"}, "run_times": {"this_property": ["HSE06 single point with band energies (7 atoms, 100 k-points, bands at 2 k-points): 14 s on 16 vCPUs (AMD EPYC).", "HSE06 single point (7 atoms, 32 k-points): 5 s on 16 vCPUs (AMD EPYC).", "HSE06+SOC single point (7 atoms, 32 k-points): 22 s on 16 vCPUs (AMD EPYC).", "Together these used 11 vCPU-minutes."]}}